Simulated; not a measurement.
{"formula": "Pd2OCl2", "space_group": "I4_1/amd", "property": "lattice thermal conductivity", "of": {"temperature_K": 300}, "method": {"name": "harmonic phonons by finite displacements in r²SCAN", "program": "Our DFT code for the forces and phonopy 4.13 for the interpolation, with our own scripts for the force constants and sums", "known_error": "In our tests of r²SCAN, 11 of 136 crystals with a measured structure had an imaginary mode, and in 7 crystals whose lowest mode was at 20i to 73i cm⁻¹, VASP's lay within 9 cm⁻¹ of it."}, "notes": ["Wavevectors q are in the reciprocal axes of the conventional cell."], "caution": "The crystal's structure or ground state is in some doubt; see the notes after the results.", "values": {"conductivity_W_per_m_K": null}, "structure": {"origin_choice": 2, "cell": {"a": 6.368, "c": 9.879}, "sites": [["Pd", "8c", 0, 0, 0], ["O", "4a", 0, 0.75, 0.125], ["Cl", "8e", 0, 0.25, 0.1735]], "relaxed_in": "r²SCAN", "starting_structure": "a calculated one from the Materials Project"}, "ground_state": {"method": "r²SCAN", "program": "our DFT code", "energy_above_hull_meV_per_atom": 26, "magnetic_order": "none"}, "notes_on_the_results": {"notes": ["No conductivity was calculated, since the Boltzmann equation needs every phonon to be real.", "There are imaginary modes at 1 of the 4 wavevectors that were calculated. The lowest calculated mode is 21i cm⁻¹ at the zone-boundary point q = (0, 0, 1). It has 100% of its kinetic energy on Cl, and moves the atoms mostly perpendicular to c. Cl moves furthest. So the crystal would probably distort at 0 K, unless zero-point motion prevents it. Heat can make such a structure stable, which harmonic phonons can't show.", "The remaining notes are on the crystal's structure and ground state.", "In our tests on compounds of Rh, Ir, Pd, Pt or Au with oxygen or a halogen, so narrow a gap in r²SCAN was typically 45 to 65% narrower than HSE06's, which may itself be too wide."]}, "run_times": {"this_property": ["Our DFT code, r²SCAN single point, 9 runs (10 atoms, 128 k-points): 9 to 45 s each on 4 vCPUs, summing to 4.5 min.", "Our DFT code, r²SCAN single point, 18 runs (20 atoms, 64 k-points): 13 to 20 s each on 16 vCPUs (AMD EPYC), summing to 4.7 min.", "Our DFT code, r²SCAN DFPT permittivity and Born charges with their ground state (10 atoms, 5×5×5 k-mesh, further k-points of its own for the field's response): 17 s on 16 vCPUs (AMD EPYC).", "phonopy, phonon spectrum and thermal properties from given force constants (10 atoms): 3 s on 4 vCPUs (AMD EPYC).", "phonopy, phonon density of states from given force constants (10 atoms): 2 s on 4 vCPUs (AMD EPYC).", "Together these used 98 vCPU-minutes."]}}